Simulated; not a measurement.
{"formula": "SrCu2SiS4", "space_group": "I-42m", "property": "band gap under pressure", "method": {"name": "r²SCAN, from cells of slightly less and more volume with the shape and atoms relaxed, at 0 K", "program": "dft", "known_error": "In our tests of r²SCAN on nine mostly stiff crystals without moments, the gap's dE/d ln V was on average 1.0 eV from the measured one and its dE/dP 7 meV per GPa, though a soft crystal's error per GPa can be many times that."}, "notes": ["The remaining notes are on the crystal's structure and ground state.", "r²SCAN puts Cu's and Ag's filled d levels too high, so such a compound's gap is typically 0.6 to 1.1 eV too narrow, and can close."], "caution": "Some of these results are doubtful; see the notes after them.", "values": {"gap_slope_with_pressure_meV_per_GPa": null, "gap_slope_with_log_volume_eV": null, "least_direct_gap_slope_with_log_volume_eV": 5.24, "hydrostatic_bulk_modulus_GPa": 58.4}, "structure": {"cell": {"a": 6.21, "c": 8.189}, "sites": [["Sr", "2a", 0, 0, 0], ["Cu", "4d", 0, 0.5, 0.25], ["Si", "2b", 0, 0, 0.5], ["S", "8i", 0.1953, 0.1953, 0.3467]], "relaxed_in": "r²SCAN", "starting_structure": "a calculated one from the Alexandria database"}, "ground_state": {"method": "r²SCAN", "program": "dft", "energy_above_hull_meV_per_atom": 31, "band_gap_eV": 1.72, "magnetic_order": "none"}, "notes_on_the_results": {"notes": ["With 2% less and more volume (steps of 0.02 in ln V), and the shape and atoms relaxed, the pressure changes by +1.23 and −1.11 GPa, which is a bulk modulus of 58.4 GPa. Each 1% of volume changes a by 0.04% and c by 0.92%.", "The r²SCAN gap changes by −103 meV when squeezed and by +59 meV when stretched. Those make no single slope, as the bottom of the conduction bands moves to another k-point when stretched. The squeezed side alone gives a dE/d ln V of 5.16 eV and the stretched side 2.95, and neither counts as a result.", "The least direct gap changes by −103 meV when squeezed and by +107 meV when stretched, so its dE/d ln V is 5.24 eV and its dE/dP is −89.8 meV per GPa."]}, "run_times": {"this_property": ["r²SCAN relaxation in a fixed cell, 7 runs (8 atoms, 6×6×6 k-mesh): from 11 s (1 step) to 21 s (3 steps) on 4 vCPUs, summing to 1.9 min.", "r²SCAN single point with band energies, 3 runs (8 atoms, 75 k-points, bands at 37 k-points): 11 to 12 s each on 4 vCPUs (AMD EPYC), summing to 35 s.", "Together these used 9.9 vCPU-minutes."]}}